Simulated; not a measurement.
{"material": "amorphous SiO₂/largely crystalline HfO₂ with an oxide layer of 75% Sn and 25% Ga", "family": "dipole layers between amorphous silica and largely crystalline hafnia", "design": {"dopant": "Sn", "codopant": "Ga", "share": 25}, "added_cations_1e14_per_cm2": {"Ga": 1.81, "Sn": 5.44}, "method": "Learned potentials made this structure. NEP89 quenched the two films, and PET-MAD relaxed them, and then, with every mass set to 25 u, melted the middle of the stack at 5000 K, held it at 3200 K for 4.5 ps, cooled it to 1400 K in 9 ps and then to 100 K, and relaxed it. r²SCAN at 500 eV (PAW, Γ point, dipole correction) then relaxed it for up to 12 steps, towards 0.12 eV/Å. Atoms tagged 0 stayed where the potentials put them, and those tagged 2 moved as one body. The undoped stacks' and crystalline oxides' values were calculated beforehand in the DFT code, with the same PAW files. A threshold shift is the vacuum step of a blank, which is the same stack with a layer of HfO₂, less this stack's.", "check_against_measurements": "This method missed its check: for six elements, differences between mean shifts were 0.32 V off, where 0.25 was allowed and predicting no change gives 0.44. That supports a large change's direction, and not its size. The other quantities are unchecked. No measured shift was compared for Ga. No measured shift was compared for Sn.", "limits": "There is no silicon channel, gate metal or fixed charge, and the layer was put at the interface by hand. The potentials have no explicit long-range electrostatics. PET-MAD's energies favour large dipoles more than r²SCAN's do, so it probably exaggerates differences between layers. The slab's free faces can set its gap. The melt's height is fixed by an assumed volume for each oxide, which the added thickness mostly repeats.", "note": "This is one small glass. Its step scatters from glass to glass by 0.6 to 1.2 V, depending on the layer, so only the mean of many is a prediction. A state's shares are as the DFT code divides it among the atoms, and another division would give other shares.", "zero_of_the_shifts": "The blank only adds HfO₂ to HfO₂, which should shift nothing, yet its vacuum step lies 0.26 ± 0.05 V from that of the stack with no layer, for an unknown cause. So the zero of these shifts is unsure by about that much, and those from the blank were mostly more negative than the measured ones.", "threshold_shift_of_all_cells_V": {"mean": 0.114, "standard_error": 0.069, "cells": 120, "mean_from_the_stack_with_no_layer": 0.375}, "r2SCAN": {"vacuum_step_hafnia_less_silica_eV": -2.684, "slab_gap_eV": 3.483, "highest_filled_state_shares": {"Si": 0.02, "O": 0.96, "Hf": 0.01, "Sn": 0.0, "Ga": 0.01}, "lowest_empty_state_shares": {"Si": 0.04, "O": 0.57, "Hf": 0.08, "Sn": 0.31, "Ga": 0.0}, "threshold_shift_V": 0.379, "largest_force_left_eV_per_angstrom": 1.1, "dopants": {"Ga": {"effective_coordination_number": 4.37, "oxygen_bond_angstrom": 1.862, "share_of_its_oxygens_on_Si": 0.44, "share_of_its_oxygens_on_Hf": 0.78}, "Sn": {"effective_coordination_number": 5.18, "oxygen_bond_angstrom": 2.033, "share_of_its_oxygens_on_Si": 0.59, "share_of_its_oxygens_on_Hf": 0.56}}, "Si_O_Si_bridges": 36, "oxygens_on_one_Si": 25, "O_O_bonds": 0}, "structure_from_the_learned_potentials": {"cell_angstrom": [10.5, 10.5, 29.0], "elements": "Si O Si Si Si O O Si O O Si O O O O O Si O Si O O O O Si O Si Si O O O O Si O O O Si Si Si O O O Si Si Si Si O Si O O O O O O Si O O Si O O O O O O O O O Si O O Si O O Hf Hf O O O O Hf O Hf O O O O O O O Hf O O O O Hf Hf O O O Hf Hf O O Hf Hf O O O Hf O O O O O O O Hf Hf O Hf O O O O O O O O Hf O Hf O Hf Hf O O Hf O Hf O Hf O Hf Hf O O O O Sn O O O Ga Ga Sn Sn O Sn O O O Sn O O O O Sn O", "tags": "00010100000110000111010101100011010000111011011010101100001101001110101121222121112211121121222212212221221122112221221111221112121121122122111111111111111111111111111", "positions_angstrom": [[4.517, 4.554, 6.108], [3.075, 4.313, 6.802], [4.161, 9.939, 6.125], [7.306, 7.368, 12.409], [8.043, 7.101, 6.191], [6.046, 9.707, 10.521], [4.951, 3.144, 5.452], [3.866, 0.668, 8.606], [1.1, 3.578, 8.468], [8.564, 9.489, 8.557], [5.426, 1.963, 6.469], [4.143, 0.846, 10.152], [5.905, 1.394, 12.08], [9.339, 2.092, 8.196], [1.422, 2.11, 6.361], [8.844, 5.83, 5.594], [1.598, 0.598, 6.942], [6.797, 5.918, 11.963], [7.296, 2.222, 11.804], [8.22, 8.084, 11.276], [9.036, 8.365, 6.253], [3.466, 6.19, 16.463], [6.899, 2.22, 7.034], [7.075, 9.282, 18.875], [2.257, 0.732, 8.42], [0.744, 2.677, 11.519], [1.038, 10.222, 12.371], [7.51, 6.721, 7.688], [4.508, 1.939, 7.823], [8.569, 0.456, 6.3], [0.727, 7.099, 13.845], [2.021, 7.436, 12.884], [5.689, 4.797, 7.215], [4.049, 10.029, 12.326], [2.621, 10.382, 5.906], [6.006, 6.187, 7.987], [9.541, 4.578, 6.31], [8.461, 1.982, 6.815], [5.855, 5.78, 9.558], [10.119, 3.242, 10.435], [3.06, 7.879, 14.103], [9.264, 9.726, 7.089], [3.043, 4.53, 12.186], [4.958, 6.583, 16.872], [1.624, 3.633, 6.915], [1.078, 1.028, 11.402], [5.074, 0.224, 11.32], [5.227, 0.574, 5.654], [0.278, 2.985, 12.999], [0.638, 4.596, 6.051], [3.028, 3.975, 13.744], [5.017, 7.252, 7.266], [5.709, 10.009, 19.383], [6.004, 4.926, 10.955], [9.304, 4.631, 7.944], [4.519, 5.859, 5.117], [5.155, 7.275, 5.64], [0.322, 10.137, 7.134], [6.863, 3.542, 10.884], [7.945, 2.639, 13.205], [6.736, 7.377, 5.256], [1.692, 0.002, 13.866], [4.384, 8.617, 5.219], [4.37, 9.854, 7.765], [1.696, 8.735, 11.931], [2.131, 3.53, 11.3], [3.015, 2.861, 14.909], [8.979, 3.137, 5.793], [2.494, 6.082, 12.154], [10.008, 3.449, 8.828], [4.537, 4.582, 11.568], [8.664, 5.164, 18.016], [3.619, 2.987, 22.363], [1.816, 6.832, 19.71], [8.862, 1.576, 21.877], [3.621, 1.614, 23.837], [1.872, 4.105, 22.06], [9.818, 1.114, 15.16], [0.12, 2.99, 22.358], [7.018, 5.41, 19.974], [5.165, 1.412, 19.728], [9.684, 3.797, 15.677], [5.368, 1.576, 21.877], [3.617, 6.874, 23.808], [4.48, 0.784, 17.716], [0.237, 0.274, 19.994], [10.009, 0.104, 17.507], [1.874, 9.361, 22.049], [5.284, 6.647, 19.725], [4.925, 7.83, 17.966], [7.12, 4.435, 23.881], [3.464, 5.55, 19.469], [3.616, 4.432, 23.883], [0.123, 8.244, 22.329], [5.368, 5.583, 23.446], [8.868, 4.102, 22.066], [3.393, 0.299, 20.014], [3.626, 9.67, 23.867], [8.872, 0.32, 23.454], [1.785, 1.621, 19.643], [5.368, 4.102, 22.071], [0.122, 4.435, 23.876], [7.122, 8.241, 22.333], [3.665, 3.974, 18.194], [0.119, 6.874, 23.801], [5.365, 6.83, 21.855], [3.6, 2.832, 20.03], [8.968, 6.506, 19.602], [5.377, 9.359, 22.052], [1.872, 6.834, 21.85], [1.974, 8.074, 18.092], [2.868, 9.535, 16.134], [7.117, 1.616, 23.838], [0.124, 9.672, 23.867], [0.122, 1.616, 23.828], [9.096, 1.542, 19.831], [3.624, 8.242, 22.33], [7.117, 6.875, 23.809], [8.392, 0.528, 16.408], [3.654, 8.031, 20.193], [0.133, 2.788, 20.269], [8.73, 2.528, 18.108], [8.864, 6.831, 21.851], [7.126, 9.671, 23.872], [7.143, 9.482, 17.254], [1.764, 3.324, 18.149], [0.294, 5.58, 19.372], [1.871, 5.583, 23.439], [7.007, 7.953, 19.919], [7.117, 2.988, 22.364], [0.162, 8.027, 20.251], [3.516, 9.56, 18.395], [8.869, 5.582, 23.442], [0.357, 8.884, 15.695], [8.266, 10.22, 19.47], [5.375, 0.32, 23.456], [1.876, 1.578, 21.875], [1.85, 7.456, 16.01], [8.872, 9.36, 22.05], [1.875, 0.32, 23.453], [1.695, 2.249, 15.553], [10.454, 4.339, 17.326], [1.075, 0.365, 16.093], [7.052, 1.959, 16.09], [9.975, 9.822, 12.621], [6.017, 6.824, 15.714], [4.008, 3.322, 16.178], [5.204, 1.507, 16.067], [5.486, 5.393, 17.887], [9.06, 7.947, 18.312], [5.383, 10.036, 15.183], [10.086, 9.354, 18.949], [9.474, 2.755, 14.206], [9.756, 8.489, 14.072], [6.631, 8.493, 14.966], [1.935, 0.464, 17.975], [3.619, 9.882, 14.201], [7.128, 2.47, 20.218], [8.248, 1.189, 10.933], [3.955, 1.535, 14.476], [7.226, 3.902, 18.598], [0.796, 5.938, 16.618], [5.505, 2.932, 18.311], [6.117, 8.27, 13.056], [8.24, 9.598, 14.927], [7.981, 9.828, 10.383], [8.258, 7.207, 13.79]]}, "structure_after_r2SCAN": {"cell_angstrom": [10.5, 10.5, 29.0], "elements": "Si O Si Si Si O O Si O O Si O O O O O Si O Si O O O O Si O Si Si O O O O Si O O O Si Si Si O O O Si Si Si Si O Si O O O O O O Si O O Si O O O O O O O O O Si O O Si O O Hf Hf O O O O Hf O Hf O O O O O O O Hf O O O O Hf Hf O O O Hf Hf O O Hf Hf O O O Hf O O O O O O O Hf Hf O Hf O O O O O O O O Hf O Hf O Hf Hf O O Hf O Hf O Hf O Hf Hf O O O O Sn O O O Ga Ga Sn Sn O Sn O O O Sn O O O O Sn O", "tags": "00010100000110000111010101100011010000111011011010101100001101001110101121222121112211121121222212212221221122112221221111221112121121122122111111111111111111111111111", "positions_angstrom": [[4.517, 4.554, 6.108], [3.075, 4.313, 6.802], [4.161, 9.939, 6.125], [7.119, 7.392, 12.53], [8.043, 7.101, 6.191], [6.181, 9.704, 10.575], [4.951, 3.144, 5.452], [3.866, 0.668, 8.606], [1.1, 3.578, 8.468], [8.564, 9.489, 8.557], [5.426, 1.963, 6.469], [4.248, 0.872, 10.118], [5.922, 1.404, 12.092], [9.339, 2.092, 8.196], [1.422, 2.11, 6.361], [8.844, 5.83, 5.594], [1.598, 0.598, 6.942], [6.908, 5.934, 11.875], [7.194, 2.344, 11.626], [8.288, 8.301, 11.708], [9.036, 8.365, 6.253], [3.011, 6.389, 16.262], [6.899, 2.22, 7.034], [6.785, 9.564, 18.458], [2.257, 0.732, 8.42], [0.765, 2.936, 11.366], [0.913, 10.512, 12.0], [7.51, 6.721, 7.688], [4.508, 1.939, 7.823], [8.569, 0.456, 6.3], [0.308, 7.354, 13.214], [1.744, 7.716, 12.532], [5.689, 4.797, 7.215], [4.014, 10.044, 12.193], [2.621, 10.382, 5.906], [6.006, 6.187, 7.987], [9.541, 4.578, 6.31], [8.461, 1.982, 6.815], [5.77, 5.914, 9.557], [10.023, 3.453, 10.429], [2.62, 8.142, 13.885], [9.264, 9.726, 7.089], [2.917, 4.869, 12.016], [4.498, 6.883, 16.592], [1.624, 3.633, 6.915], [1.094, 1.33, 11.091], [5.143, 0.222, 11.287], [5.227, 0.574, 5.654], [0.358, 3.162, 12.877], [0.638, 4.596, 6.051], [2.714, 4.378, 13.573], [5.017, 7.252, 7.266], [5.351, 10.398, 18.838], [5.928, 5.041, 10.915], [9.304, 4.631, 7.944], [4.519, 5.859, 5.117], [5.155, 7.275, 5.64], [0.322, 10.137, 7.134], [6.621, 3.592, 10.708], [7.893, 2.939, 12.936], [6.736, 7.377, 5.256], [1.439, 0.274, 13.536], [4.384, 8.617, 5.219], [4.37, 9.854, 7.765], [1.571, 9.05, 11.575], [2.103, 3.826, 11.091], [2.678, 3.154, 14.616], [8.979, 3.137, 5.793], [2.366, 6.402, 11.842], [10.008, 3.449, 8.828], [4.479, 4.87, 11.627], [8.169, 5.65, 17.68], [3.135, 3.451, 22.0], [1.352, 7.212, 19.356], [8.378, 2.04, 21.514], [3.137, 2.078, 23.474], [1.388, 4.569, 21.698], [9.551, 1.42, 14.784], [-0.364, 3.454, 21.995], [6.582, 5.834, 19.684], [4.745, 1.758, 19.355], [9.447, 4.135, 15.384], [4.884, 2.04, 21.514], [3.133, 7.338, 23.445], [3.939, 1.216, 17.364], [-0.253, 0.763, 19.639], [9.574, 0.299, 17.052], [1.39, 9.825, 21.686], [4.807, 7.064, 19.423], [4.458, 8.167, 17.634], [6.636, 4.899, 23.518], [2.99, 5.96, 19.153], [3.132, 4.896, 23.52], [-0.361, 8.709, 21.966], [4.884, 6.047, 23.084], [8.384, 4.566, 21.703], [2.986, 0.702, 19.688], [3.142, 10.135, 23.504], [8.388, 0.784, 23.092], [1.355, 2.029, 19.287], [4.884, 4.566, 21.708], [-0.362, 4.899, 23.513], [6.638, 8.705, 21.97], [3.232, 4.368, 17.825], [-0.365, 7.338, 23.438], [4.881, 7.294, 21.492], [3.164, 3.231, 19.661], [8.428, 6.915, 19.321], [4.893, 9.823, 21.689], [1.388, 7.298, 21.488], [1.54, 8.428, 17.743], [2.502, 9.832, 15.86], [6.633, 2.081, 23.475], [-0.36, 10.136, 23.504], [-0.362, 2.08, 23.465], [8.617, 2.033, 19.483], [3.14, 8.706, 21.968], [6.633, 7.339, 23.446], [8.042, 0.812, 15.868], [3.17, 8.463, 19.842], [-0.316, 3.245, 19.913], [8.348, 3.072, 17.795], [8.38, 7.295, 21.488], [6.642, 10.136, 23.509], [6.769, 9.763, 16.771], [1.315, 3.732, 17.809], [-0.239, 6.019, 19.122], [1.387, 6.047, 23.076], [6.467, 8.408, 19.722], [6.633, 3.452, 22.001], [-0.322, 8.488, 19.849], [3.104, 9.934, 18.066], [8.385, 6.046, 23.079], [0.0, 9.148, 15.165], [7.801, 10.733, 19.041], [4.891, 0.784, 23.093], [1.392, 2.042, 21.512], [1.431, 7.78, 15.733], [8.388, 9.824, 21.687], [1.391, 0.784, 23.09], [1.411, 2.472, 15.299], [9.983, 4.72, 17.089], [0.726, 0.628, 15.753], [6.697, 2.263, 15.755], [9.808, 10.175, 12.104], [5.556, 7.119, 15.459], [3.662, 3.633, 15.878], [4.845, 1.828, 15.761], [5.061, 5.743, 17.648], [8.287, 8.484, 18.128], [5.044, 10.334, 14.96], [9.583, 9.832, 18.655], [9.398, 3.103, 13.91], [9.379, 8.735, 13.509], [6.351, 8.78, 14.854], [1.462, 0.764, 17.689], [3.324, 10.13, 13.964], [6.672, 2.94, 19.875], [8.138, 1.382, 10.701], [3.631, 1.851, 14.139], [6.753, 4.349, 18.247], [0.311, 6.346, 16.38], [5.089, 3.297, 17.964], [5.827, 8.231, 12.988], [7.891, 9.96, 14.366], [8.119, 9.937, 10.429], [7.965, 7.348, 13.999]]}, "run_times": ["melt and quench of 2 cells with the learned potential PET-MAD, 64 runs (167 atoms): 2,105 to 6,058 s each on 4 vCPUs (AMD EPYC, Intel Xeon).", "r²SCAN relaxation, 128 runs (167 atoms): 113 to 1,350 s each on 16 vCPUs (AMD EPYC, Intel Xeon).", "HSE06 single point, 4 runs (167 atoms): 551 to 1,048 s each on 16 vCPUs (Intel Xeon)."]}